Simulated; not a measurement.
{"formula": "Al2Si2O5(OH)4", "space_group": "Cc", "property": "electric field gradients and quadrupole couplings", "method": {"name": "r²SCAN+rVV10", "program": "dft", "known_error": "In our tests on 74 crystals, 83 quadrupole couplings of various elements lay typically 10% from the measured ones, and within 25% four times in five, though small ones can be far off."}, "notes": ["The gradients are for atoms at rest. Vzz is the tensor's principal value of largest size. A coupling is the size of eQVzz/h, for the isotope's tabulated quadrupole moment Q (Stone, IAEA, INDC(NDS)-0833, 2021). A site's number counts its element's sites in the structure's order.", "Our tests had no ²H. Where water or a CH₃, NH₃ or NH₄ group turns, a measured coupling is an average, and can be far smaller.", "The remaining notes are on the crystal's structure and ground state.", "The gap in r²SCAN+rVV10 is typically 20 to 30% too narrow, by our tests."], "caution": "Some of these results are doubtful; see the notes after them.", "structure": {"cell": {"a": 5.136, "b": 8.862, "c": 14.121, "beta": 89.97}, "sites": [["Al", "4a", 0, -0.013, 0], ["Al", "4a", 0.0061, 0.3492, 0.5008], ["H", "4a", 0.1057, 0.4139, 0.0908], ["H", "4a", 0.1744, 0.1349, 0.1335], ["H", "4a", 0.1709, 0.1802, 0.632], ["H", "4a", 0.4066, 0.2756, 0.4193], ["Si", "4a", 0.345, 0.0011, 0.8073], ["Si", "4a", 0.3574, 0.3299, 0.8071], ["O", "4a", 0.073, 0.3872, 0.7756], ["O", "4a", 0.0798, 0.0646, 0.2597], ["O", "4a", 0.1267, 0.1803, 0.5658], ["O", "4a", 0.1893, 0.4958, 0.5683], ["O", "4a", 0.1901, 0.1328, 0.0655], ["O", "4a", 0.3139, 0.3699, 0.4247], ["O", "4a", 0.3145, 0.0133, 0.9203], ["O", "4a", 0.3918, 0.1645, 0.7582], ["O", "4a", 0.3899, 0.321, 0.9203]], "relaxed_in": "r²SCAN+rVV10", "starting_structure": "a calculated one from the Materials Project"}, "values": {"sites": {"Al1": {"Vzz_1e21_V_per_m2": 0.8, "asymmetry": 0.78, "Vzz_axis": "at 72° to its shortest bond (to O)", "isotope": "27Al", "quadrupole_coupling_size_MHz": 2.83, "highest_NQR_line_MHz": 0.777}, "Al2": {"Vzz_1e21_V_per_m2": 0.75, "asymmetry": 0.88, "Vzz_axis": "at 72° to its shortest bond (to O)", "isotope": "27Al", "quadrupole_coupling_size_MHz": 2.65, "highest_NQR_line_MHz": 0.715}, "H1": {"Vzz_1e21_V_per_m2": 4.41, "asymmetry": 0.06, "isotope": "2H", "quadrupole_coupling_size_MHz": 0.305, "highest_NQR_line_MHz": 0.233}, "H2": {"Vzz_1e21_V_per_m2": 4.19, "asymmetry": 0.04, "isotope": "2H", "quadrupole_coupling_size_MHz": 0.289, "highest_NQR_line_MHz": 0.22}, "H3": {"Vzz_1e21_V_per_m2": 4.34, "asymmetry": 0.06, "isotope": "2H", "quadrupole_coupling_size_MHz": 0.3, "highest_NQR_line_MHz": 0.229}, "H4": {"Vzz_1e21_V_per_m2": 4.36, "asymmetry": 0.05, "isotope": "2H", "quadrupole_coupling_size_MHz": 0.301, "highest_NQR_line_MHz": 0.23}, "Si1": {"Vzz_1e21_V_per_m2": 1.11, "asymmetry": 0.95}, "Si2": {"Vzz_1e21_V_per_m2": 1.13, "asymmetry": 0.78}, "O1": {"Vzz_1e21_V_per_m2": 8.33, "asymmetry": 0.22, "isotope": "17O", "quadrupole_coupling_size_MHz": 5.16, "highest_NQR_line_MHz": 1.53}, "O2": {"Vzz_1e21_V_per_m2": 7.44, "asymmetry": 0.53, "isotope": "17O", "quadrupole_coupling_size_MHz": 4.6, "highest_NQR_line_MHz": 1.32}, "O3": {"Vzz_1e21_V_per_m2": 12.6, "asymmetry": 0.61, "isotope": "17O", "quadrupole_coupling_size_MHz": 7.8, "highest_NQR_line_MHz": 2.2}, "O4": {"Vzz_1e21_V_per_m2": 12.7, "asymmetry": 0.54, "isotope": "17O", "quadrupole_coupling_size_MHz": 7.87, "highest_NQR_line_MHz": 2.25}, "O5": {"Vzz_1e21_V_per_m2": 11.9, "asymmetry": 0.57, "isotope": "17O", "quadrupole_coupling_size_MHz": 7.34, "highest_NQR_line_MHz": 2.08}, "O6": {"Vzz_1e21_V_per_m2": 12.6, "asymmetry": 0.43, "isotope": "17O", "quadrupole_coupling_size_MHz": 7.78, "highest_NQR_line_MHz": 2.26}, "O7": {"Vzz_1e21_V_per_m2": -5.37, "asymmetry": 0.99, "isotope": "17O", "quadrupole_coupling_size_MHz": 3.32, "highest_NQR_line_MHz": 0.881}, "O8": {"Vzz_1e21_V_per_m2": 7.25, "asymmetry": 0.62, "isotope": "17O", "quadrupole_coupling_size_MHz": 4.49, "highest_NQR_line_MHz": 1.26}, "O9": {"Vzz_1e21_V_per_m2": -5.51, "asymmetry": 0.98, "isotope": "17O", "quadrupole_coupling_size_MHz": 3.41, "highest_NQR_line_MHz": 0.905}}}, "ground_state": {"method": "r²SCAN+rVV10", "program": "dft", "energy_above_hull_meV_per_atom": 9, "magnetic_order": "none"}, "notes_on_the_results": {"notes": ["By Löwdin's projections, Al1's p orbital along the axis of Vzz holds 0.40 electrons, and the two across it 0.40 each on average; Al2's p orbital along the axis of Vzz holds 0.40 electrons, and the two across it 0.40 each on average. These counts move charge from anions to cations, so they compare only between sites with like neighbours, and to about 0.03 electron. In our tests an imbalance of under 0.2 electron followed the gradient poorly.", "Where the asymmetry is near 1, Vzz's sign and axis say little."]}, "run_times": {"this_property": ["r²SCAN+rVV10 single point with electric field gradients (34 atoms, 120 k-points): 15 s on 16 vCPUs (AMD EPYC).", "r²SCAN+rVV10 single point (34 atoms, 120 k-points): 24 s on 16 vCPUs (AMD EPYC).", "Together these used 10 vCPU-minutes."]}}